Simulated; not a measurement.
{"formula": "RbAu3Se2", "space_group": "P-3m1", "property": "band gap under pressure", "method": {"name": "r²SCAN+rVV10, from cells of slightly less and more volume with the shape and atoms relaxed, at 0 K", "program": "dft", "known_error": "In our tests of r²SCAN on nine mostly stiff crystals without moments, the gap's dE/d ln V was on average 1.0 eV from the measured one and its dE/dP 7 meV per GPa, though a soft crystal's error per GPa can be many times that."}, "notes": ["The slopes leave out spin–orbit coupling, which can change them.", "The remaining notes are on the crystal's structure and ground state.", "The gap in r²SCAN+rVV10 is typically 20 to 30% too narrow, by our tests.", "With spin–orbit coupling a gap in r²SCAN+rVV10 is usually too narrow, so it needn't be nearer the real one than the gap without."], "structure": {"cell": {"a": 6.076, "c": 5.223}, "sites": [["Rb", "1a", 0, 0, 0], ["Au", "3f", 0.5, 0, 0.5], ["Se", "2d", "1/3", "2/3", 0.1691]], "relaxed_in": "r²SCAN+rVV10", "starting_structure": "a measured one from the Crystallography Open Database"}, "values": {"gap_slope_with_pressure_meV_per_GPa": -154, "gap_slope_with_log_volume_eV": 3.14, "least_direct_gap_slope_with_log_volume_eV": 1.18, "hydrostatic_bulk_modulus_GPa": 20.4}, "ground_state": {"method": "r²SCAN+rVV10", "program": "dft", "energy_above_hull_meV_per_atom": 24, "band_gap_eV": 1.53, "band_gap_with_spin_orbit_eV": 1.3, "magnetic_order": "none"}, "notes_on_the_results": {"notes": ["With 2% less and more volume (steps of 0.02 in ln V), and the shape and atoms relaxed, the pressure changes by +0.44 and −0.38 GPa, which is a bulk modulus of 20.4 GPa. Each 1% of volume changes a by 0.21% and c by 0.57%.", "The r²SCAN+rVV10 gap changes by −62 meV when squeezed and by +64 meV when stretched, so dE/d ln V is 3.14 eV and dE/dP is −153.8 meV per GPa.", "The least direct gap changes by −22 meV when squeezed and by +25 meV when stretched, so its dE/d ln V is 1.18 eV and its dE/dP is −57.9 meV per GPa."]}, "run_times": {"this_property": ["r²SCAN+rVV10 relaxation in a fixed cell, 5 runs (6 atoms, 252 k-points): from 6 s to 13 s (both of those: 3 steps) on 16 vCPUs (AMD EPYC), summing to 39 s.", "r²SCAN+rVV10 single point with band energies, 3 runs (6 atoms, 80 k-points, bands at 54 k-points): 15 s each on 4 vCPUs (AMD EPYC), summing to 45 s.", "Together these used 13 vCPU-minutes."]}}